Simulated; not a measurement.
{"formula": "La2Sc3Ge4", "space_group": "P2_1/c", "property": "orbital make-up of the electronic states", "method": {"name": "r²SCAN, with Löwdin's projections of the states", "program": "our DFT code", "known_error": "In our tests on 61 crystals, our DFT code and VASP agreed within 0.05 eV on a centre and 1 point on a share nine times in ten, but another choice of orbitals often changes a share by 10 to 60% of itself, and typically moves a centre by 0.1 eV, or by 0.3 for an early metal's d and 0.7 for a metal's p."}, "notes": ["Our DFT code projects the states on free atoms' orbitals, made orthogonal by Löwdin's method, and our own script averages over energy, so counts and shares are approximate.", "A shell's centre is the mean energy of the middle 80% of its filled states, over all its element's atoms, and its marks are the means around their 10% and 90% points. Its count includes its share of the bonds, so a formally empty shell has one too.", "Energies are from the Fermi level, and states are counted down to −12 eV, or −17 for La 5d, Sc 3d, Ge 4s and Ge 4p. A shell may have gaps between its marks, so its centre is a mean and needn't be a level. Weight in a distant band can pull a mark far out, and the centre too.", "Densities of states are of both spins, and are converged to about 5%, except beside narrow peaks and in dips. Those at the Fermi level are averaged over about 0.1 eV, so beside a steep edge they take in its tail.", "The rest of the states lies in shells that aren't named, such as most elements' outer s, or in no orbital, as between the atoms. Most metals' empty p shells aren't projected on, so their neighbours' counts and shares take in part of that weight.", "The d shells of La and Sc are wide enough to take in part of the neighbours' states, so their weight in the filled states and at the Fermi level can be too high.", "The f shell of La is empty in the free atom, so its count is mixed in from other states, and its weight in the filled states and at the Fermi level depends much on the projection."], "values": {"filled_shells": {"La 5d": {"electrons_per_atom": 2.2, "centre_eV": -2.32, "lower_mark_eV": -7.5, "upper_mark_eV": -0.4}, "La 4f": {"electrons_per_atom": 0.2, "centre_eV": -1.51, "lower_mark_eV": -4.6, "upper_mark_eV": -0.2}, "Sc 3d": {"electrons_per_atom": 1.7, "centre_eV": -1.63, "lower_mark_eV": -5.6, "upper_mark_eV": -0.2}, "Ge 4s": {"electrons_per_atom": 1.4, "centre_eV": -8.25, "lower_mark_eV": -9.3, "upper_mark_eV": -6.4}, "Ge 4p": {"electrons_per_atom": 3.1, "centre_eV": -2.14, "lower_mark_eV": -4.1, "upper_mark_eV": -0.9}}, "states_at_the_fermi_level_per_eV_per_atom": 0.61, "mean_states_per_eV_per_atom_in_ranges_from_the_fermi_level": {"−1.5 to 0 eV": 0.6, "−0.3 to 0 eV": 0.52, "0 to 0.3 eV": 0.63, "0 to 1.5 eV": 0.68}, "shares_at_the_fermi_level_percent": {"Sc 3d": 45, "La 5d": 26, "Ge 4p": 20, "La 4f": 3, "Ge 4s": 1, "the rest": 5}, "states_at_the_fermi_level_per_eV_per_atom_of_its_element": {"La 5d": 0.72, "La 4f": 0.083, "Sc 3d": 0.82, "Ge 4s": 0.016, "Ge 4p": 0.27}}, "structure": {"cell": {"a": 7.633, "b": 7.69, "c": 7.478, "beta": 109.67}, "sites": [["La", "4e", 0.3073, 0.1733, 0.4345], ["Sc", "2a", 0, 0, 0], ["Sc", "4e", 0.2451, 0.6641, 0.2478], ["Ge", "4e", 0.0006, 0.1358, 0.6405], ["Ge", "4e", 0.4122, 0.545, 0.6377]], "relaxed_in": "r²SCAN", "starting_structure": "a calculated one from the Alexandria database"}, "ground_state": {"method": "r²SCAN", "program": "our DFT code", "energy_above_hull_meV_per_atom": 0, "magnetic_order": "none"}, "notes_on_the_results": {"notes": ["Within 1.5 eV of the Fermi level the density of states, per eV and atom and averaged over about 0.1 eV, is highest (1.08) at the lower end of that range. Within 1.5 eV of the Fermi level it is lowest (0.11) at −0.65 eV."]}, "run_times": {"this_property": ["Our DFT code, r²SCAN single point with density of states (18 atoms, 5×5×5 k-mesh, 810-point k-mesh for the density of states): 2.0 min on 16 vCPUs (Intel Xeon)."]}}